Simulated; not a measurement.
{"formula": "ErHCl", "space_group": "R-3m", "property": "electric field gradients and quadrupole couplings", "method": {"name": "r²SCAN+rVV10", "program": "our DFT code", "known_error": "In our tests on 74 crystals, 83 quadrupole couplings of various elements lay typically 10% from the measured ones, and within 25% four times in five, though small ones can be far off."}, "notes": ["The gradients are for atoms at rest. Vzz is the tensor's principal value of largest size. A coupling is the size of eQVzz/h, for the isotope's tabulated quadrupole moment Q (Stone, IAEA, INDC(NDS)-0833, 2021).", "In our tests on five metals of lanthanides with 4f in the core, each relaxed in both codes, our DFT code's and VASP's gradients at atoms other than the lanthanide and Pt differed by up to a quarter, and small ones and their asymmetries by more.", "Our tests had no ²H.", "Any hyperfine field from the 4f moments of Er is left out.", "The remaining notes are on the crystal's structure and ground state.", "Er is calculated as trivalent, with its 4f electrons held in the core, so their moment and levels are left out. Its PAW file is pslibrary's, regenerated with an added f projector that was set by agreement with VASP."], "caution": "Some of these results are doubtful; see the notes after them.", "structure": {"cell": {"a": 3.676, "c": 26.955}, "sites": [["Er", "6c", 0, 0, 0.1172], ["H", "6c", 0, 0, 0.1971], ["Cl", "6c", 0, 0, 0.3885]], "relaxed_in": "r²SCAN+rVV10", "starting_structure": "a measured one from the Crystallography Open Database"}, "values": {"sites": {"Er": {"Vzz_1e21_V_per_m2": null}, "H": {"Vzz_1e21_V_per_m2": 0.04}, "Cl": {"Vzz_1e21_V_per_m2": -0.18, "asymmetry": 0.0, "Vzz_axis": "along c", "isotope": "35Cl", "quadrupole_coupling_size_MHz": 0.352, "highest_NQR_line_MHz": 0.176}}}, "ground_state": {"method": "r²SCAN+rVV10", "program": "our DFT code", "energy_above_hull_meV_per_atom": 0, "magnetic_order_without_4f_moments": "none"}, "notes_on_the_results": {"notes": ["In 10²¹ V/m², Vzz comes out as +0.74 (asymmetry 0.00) at Er. That isn't given as a value, since the 4f electrons are frozen as a round shell, which leaves out their own gradient.", "By Löwdin's projections, Cl's p orbital along the axis of Vzz holds 1.80 electrons, and the two across it 1.79 each on average. These counts move charge from anions to cations, so they compare only between sites with like neighbours, and to about 0.03 electron. In our tests an imbalance of under 0.2 electron followed the gradient poorly.", "At H, a coarser mesh of k-points may change the gradient by up to a quarter, or by 0.04 × 10²¹ V/m² where it is small.", "At H the asymmetry comes out as 0.00, and 2H's coupling and highest NQR line as 0.0025 and 0.0019 MHz. Only Vzz is given as a value, and it shows only that the gradient is near zero, since in a metal so small a one may be mostly the k-mesh's noise."]}, "run_times": {"this_property": ["Our DFT code, r²SCAN+rVV10 single point with electric field gradients, 2 runs (6 atoms): 9 s (2,646 k-points) and 12 s (4,624 k-points) on 16 vCPUs (AMD EPYC).", "Our DFT code, r²SCAN+rVV10 single point (6 atoms, 1,024 k-points): 16 s on 4 vCPUs (AMD EPYC).", "Together these used 6.7 vCPU-minutes."]}}